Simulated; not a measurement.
{"formula": "Sc2CoRh", "space_group": "Fm-3m", "property": "optical response and colour of a metal", "method": {"name": "r²SCAN", "program": "dft", "known_error": "In our tests on 21 metals, its reflectance near 633 nm missed the measured one by 4 percentage points in the median, but by 19 to 28 in copper, TiN and AuAl₂, and in an earlier test by 38 in VN."}, "notes": ["The spectrum is that of independent particles, without local fields or spin–orbit coupling. The free electrons' damping isn't calculated, but taken as 0.1 eV. The transitions between bands are smeared by 0.1 eV, and their lifetimes, which would smooth peaks and dips, are left out.", "A reflectance is a flat surface's at normal incidence, and the colour is that of its mirror reflection in daylight. They and ε are means over polarisations. The film is free-standing and has that mean ε, and the sunlight is AM1.5G. The sphere is far smaller than the wavelength, and a value for a range is a mean over photon energy.", "These are the figures of the magnetic order that is given, and can change much with that order. The plasma energy and colour can be far off if the moments are false. Its magnetic order, with its orbitals, has less symmetry than the structure, and so adds to any difference between polarisations. Domains, or warmth, would average that part out.", "The lowest plasmon is taken as the first energy at which ε₁ rises through zero with an ε₂ under 2, or under 5 if that zero is sharp. The strongest peak of energy loss can lie far higher. Over 8 eV ε₁ often grazes zero, so the plasmon can be many eV wide, and another zero could have counted. Its energy hasn't been tested against measurement.", "The remaining notes are on the crystal's structure and ground state.", "r²SCAN puts the magnetic metals Cr, Fe and Co too low in energy beside many of their compounds, so one that has been made can seem unstable, most of all where that element is among its competing phases.", "r²SCAN can give a metal moments that are too large, or that the real one lacks, and can choose the wrong order."], "caution": "The crystal's structure or ground state is in some doubt; see the notes after the results.", "structure": {"cell": {"a": 6.366}, "sites": [["Sc", "8c", 0.25, 0.25, 0.25], ["Co", "4a", 0, 0, 0], ["Rh", "4b", 0.5, 0.5, 0.5]], "relaxed_in": "r²SCAN", "starting_structure": "a calculated one from the Alexandria database"}, "values": {"unscreened_plasma_energy_of_free_electrons_eV": 3.92, "polarisation_of_plasmon_and_onset": "in the direction in which the crystal conducts best", "lowest_plasmon_eV": 11.6, "interband_onset_eV": null, "reflectance_percent": {"450 nm": 44, "550 nm": 49, "633 nm": 56, "650 nm": 56}, "permittivity_at_633_nm": {"ε1": -2.2, "ε2": 21}, "interband_ε2": {"0.5 eV": 48, "0.75 eV": 39, "1 eV": 22, "1.25 eV": 19, "1.5 eV": 22, "2 eV": 19, "3 eV": 12, "5 eV": 12}, "plasmonic_quality_−ε1/ε2_at_633_nm": 0.11, "colour_CIELAB": {"L*": 76, "a*": 5, "b*": 7, "C*": 8}, "sunlight_absorbed_by_an_opaque_piece_percent": 46, "daylight_through_a_10_nm_film_percent": 29, "width_of_hyperbolic_range_eV": null, "absorption_of_a_small_sphere_in_water_um2_per_um3": {"400 to 700 nm": 16, "700 to 1350 nm": 5.8}, "mean_interband_ε2_from_800_to_2500_nm": 28}, "ground_state": {"method": "r²SCAN", "program": "dft", "energy_above_hull_meV_per_atom": 10, "magnetic_order": "antiferromagnetic"}, "notes_on_the_results": {"notes": ["The free electrons' plasma energy is 3.92 eV (4.5 along c, 3.6 along a and 3.6 along b). The plasmon is given for light polarised in the direction in which the crystal conducts best. That polarisation's ε₁ first rises through zero at 1.22 eV, but with an ε₂ of 21 that is too damped to count as a plasmon. The lowest zero that is sharp, or has little loss, is the plasmon at 11.60 eV.", "Up to 8 eV, the mean ε₂ of the transitions between bands has local peaks of 24 at 1.7 eV and 16 at 4.0 eV. For light polarised in the direction in which the crystal conducts best, the ε₂ of the transitions between bands is already over 1 at 0.3 eV, the lowest energy that is looked at, so no onset is given. A clear window, in which it stays under 1 just above the plasmon, is looked for only where the plasmon lies under 5 eV.", "At 633 nm, depending on the polarisation, the reflectance runs from 53 to 58%, a contrast of 4 points by the unrounded values.", "The absorption of a small sphere of it in water has no strong, clear peak between 0.5 and 5 eV, but rises to 44 μm² per μm³ by 5 eV. The sphere's plasmon needs ε₁ near −3.5 and a small ε₂.", "From 2.13 eV to 2.32 eV, ε₁ is negative for one polarisation and positive for another, and that is the widest of several such stretches. But to count as hyperbolic it has to be larger in size than ε₂ in both, and no such range is 0.05 eV wide. Within that stretch it comes nearest at 2.27 eV, where ε is −0.98 + 13i along a and 0.92 + 14i along c.", "The order of its spins splits polarisations that the structure makes alike, so its contrast between polarisations and any hyperbolic range may owe something to that order, and aren't given as values.", "The remaining notes are on the crystal's structure and ground state.", "The crystal lies 10 meV per atom above another structure of this formula, one from Alexandria in space group P4/mmm.", "In its magnetic order, a distortion strains the crystal by up to 0.4%, which is averaged out in the structure that is given."]}, "run_times": {"this_property": ["r²SCAN single point with independent-particle optics (8 atoms, 640 k-points, 320-point k-mesh for the optics, 137 bands, k·p interpolation between the k-points, spin-polarised): 1.8 min on 4 vCPUs (AMD EPYC)."]}}